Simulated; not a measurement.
{"film": "amorphous In–Ga–Zn oxide (In:Ga:Zn = 2:1:3)", "defect": "an added O₂ molecule", "method": "Plane-wave PAW DFT in our DFT code, at the one k-point (¼, ¼, ¼) and at the film's own fixed lattice. r²SCAN found the structures, with the middle of a smooth cutoff at 330 eV in the searches and then at 540 eV. HSE06, DD-PBE0 and HISS are single points at those structures, at 510 eV. DD-PBE0 has 1/ε∞ = 0.26 of exact exchange, by the film's calculated ε∞, and HISS is a double range-separated hybrid. An even number of electrons was relaxed without spin, and then tested for a lower magnetic state in r²SCAN, but not in the hybrids. \"HSE06, relaxed\" is no single point, but has each structure converged again in HSE06. At each charge DFT relaxed starting structures about the site. Where a first round of those gave a form of the wanted sort, with an even number of electrons, a learned potential proposed more. The lowest form of that sort was taken, which needn't be the lowest in the cell. Where hops were searched, it then settled, step by step, into any lower minimum that it reaches with its charge kept, either over less than 0.2 eV or, if that minimum is no hop away, by a way no higher than its lowest hop. The film wasn't annealed about it. The two added O stay bonded: as a molecule at 0, a superoxide at −1 and a peroxide at −2. Unlike other even forms, the molecule was relaxed with spin, as a triplet, and has to keep at least 1.4 of its spin of 2 on its own atoms. Two separate added O may lie lower, and so may the charge −4, as two oxide ions. The first starts lay within about 3.5 Å of the chosen O, and were followed wherever they relaxed to. No dispersion correction was added, which would lower a molecule's energy in the film. Its turning and rattling are treated as harmonic vibrations, which is crude in a wide void. A hop moves the defect by over 1.5 Å, or changes which anions are bonded to each other. It keeps its charge all the way, and in r²SCAN has a barrier back of at least 0.15 eV. Ways on which the charge leaves for a band weren't aimed at, and don't count. A hop may only cross the void that it's in, and leaving that can take several times as much, so the lowest doesn't show how mobile it is. It starts beside its cell's widest void, so the barriers to leaving that are probably higher than those between narrower places. Only the triplet's moves to other voids were aimed at, and at most sites only to those in which the molecule has at least 1.6 of its spin. That shuts out narrow voids, and any where it shares its spin with the film's O. A way counts if it keeps 1.4 at every minimum, though it may have less at a saddle. Splitting, or bonding to the film's O as a singlet, may be easier. A hop's barrier is r²SCAN's highest saddle over the start, with no zero-point energy or correction for images. Where it has several, those within 0.1 eV of that one were tested too, and some lower ones, as where its prefactor is large. Its rate adds the waiting time over any of them that lengthens the wait by a quarter or more in some method. An untested one may still be the slowest. A rate is along that one way, and counts no time in any minimum but the start. A hop's end may fall further. A single hop may be undone, so these aren't the activation energies of diffusion. Rates are from harmonic transition-state theory with quantum modes and no thermal expansion, times Skodje and Truhlar's tunnelling factor for a parabolic barrier. A prefactor is one saddle's rate divided by exp(−barrier/kT), so it includes the zero-point energy, which the barrier leaves out. Every method's rate has r²SCAN's prefactor, in which any other mode within 15 cm⁻¹ of zero counts as 15. A hop is a site's lowest of its sort in r²SCAN, even where the defect would sooner ionise. A site has no value where none of that sort was converged, and may have none where its search suggests a lower one, so those that have one needn't be typical. Nor has it one in a method in which the hop is shallow, with a filled level at its start or a counted saddle over the conduction edge or within 0.3 eV of it. Of a site's hops that end with the same sort of bonds among anions, only the lowest counts, and none does where a lower way was left unjoined. Two sites that lead to one form and hop count once. Each quantity is over the sites that have it in all the methods shown, if there are at least four, and a method that lacks over a fifth of its sites isn't shown. Any groups are by the metals about the defect's anion at the start.", "film's_making": "The film is modelled by 7 cubic, periodic and stoichiometric cells of 162 atoms, with no surface and no hydrogen of their own. A learned potential cooled each from a melt, at 10 K/ps from 1,900 to 700 K, at no pressure. 3 more of this film's cells were dropped for beginning to crystallise. r²SCAN relaxed the cells to zero pressure, though a cube keeps a shear stress of about 1 GPa, and aged them: it put a vacancy (neutral, and +2) or a proton at each O, or a hydride beside each metal atom, relaxed, undid that and relaxed again, and kept any form that was over 0.04 eV lower with no O–O or metal–metal bond. A wider search can still find lower ones. A sputtered or ALD film isn't made so, and its structure may differ.", "known_errors": {"hops": "At 14 sites of seven such defects in two compositions, r²SCAN's search was repeated with about twice the starts and paths. Two, of F and Cl in an O's place, found lower starts and hadn't ended. Of the others' 14 lowest barriers, eight stayed within 0.05 eV, and six fell, by 3 to 23%, so a lower hop is often missed. Converged again in cells four times as large, in r²SCAN at the lower cutoff, 13 barriers moved by 0.06 eV (root mean square; 4% of their mean), and one of them by about 20%. Another, which moves 26 atoms, didn't converge there. At the same structures, 94 r²SCAN barriers, none of them O₂'s, differed in VASP by 0.05 eV (root mean square; 4% of their mean), and the oxide ion's by 9%. Against the RPA at the same structures, 131 barriers of F, Cl, N₂ and the oxide ion differed by 8% in r²SCAN, 4% in HSE06, 5% in DD-PBE0 and 14% in HISS (root mean squares, over their mean of 1.3 eV). These defects' prefactors weren't tested, and nor was the harmonic approximation."}, "lab_check": {"hops": "We know of no measured barrier or rate that is surely this defect's, so these values are unchecked."}, "density_g/cm³": 6.06, "sites": "7 in 7 cells, each an O that was chosen beside its cell's widest void", "of_which_are_in_a_lower_form_of_their_cell,_to_which_the_defect_led,_and_needn't_be_typical": 1, "sites_at_which_a_hop_was_found,_by_charge": {"0": 3}}